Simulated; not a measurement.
{"formula": "Cs3KPu2Br9", "space_group": "P-1", "property": "electric field gradients and quadrupole couplings", "method": {"name": "r²SCAN+U (U = 1 eV on Pu)", "program": "dft", "known_error": "In our tests on 74 crystals, none a known magnet or with a U, 83 quadrupole couplings lay typically 10% from the measured ones, but small ones can be far off, and in four salts with nearly degenerate d orbitals Fe's Mössbauer splittings were mostly 1.6 to 3 times too large."}, "notes": ["The gradients are for atoms at rest. Vzz is the tensor's principal value of largest size. A coupling is the size of eQVzz/h, for the isotope's tabulated quadrupole moment Q (Stone, IAEA, INDC(NDS)-0833, 2021). A site's number counts its element's sites in the structure's order.", "Spin–orbit coupling is left out, which can move the gradients at and beside Pu. In our tests it moved some heavy elements' by next to nothing, and Bi's in Bi₂Se₃ by over half.", "The gradients are those of the magnetic state, whose order, uneven filling of the orbitals or slight distortion can give a site a gradient or an asymmetry that the structure's symmetry forbids. Where it makes a site's atoms differ, the largest is given. An NQR line leaves out the hyperfine field of that order, which would split it.", "The remaining notes are on the crystal's structure and ground state.", "In our tests, r²SCAN+U put plutonium's dihalides, Pu₂Cl₅ and Pu₂Br₅ 40 to 110 meV per atom below mixtures of the metal and the trihalide. That is doubtful, since a study of the phase diagram of Pu and PuCl₃ found no lower chloride (Los Alamos report LADC-5728).", "The ground state's moments on plutonium are the spins alone, without the orbital moments that spin–orbit coupling brings. The real moments on plutonium, and their order, may be quite different, and in many such metals they vanish.", "r²SCAN+U can choose the wrong magnetic order, or give one to a crystal that really has none."], "caution": "Some of these results are doubtful; see the notes after them.", "structure": {"cell": {"a": 8.283, "b": 8.41, "c": 10.395, "alpha": 90.08, "beta": 90.39, "gamma": 119.36}, "sites": [["Cs", "1a", 0, 0, 0], ["Cs", "2i", 0.3344, 0.6585, 0.3477], ["K", "1b", 0, 0, 0.5], ["Pu", "2i", 0.3312, 0.6712, 0.8316], ["Br", "1c", 0, 0.5, 0], ["Br", "1d", 0.5, 0, 0], ["Br", "1e", 0.5, 0.5, 0], ["Br", "2i", 0.1023, 0.7941, 0.7034], ["Br", "2i", 0.2086, 0.3599, 0.6635], ["Br", "2i", 0.3602, 0.1184, 0.337]], "relaxed_in": "r²SCAN+U (U = 1 eV on Pu)", "starting_structure": "a calculated one from the Alexandria database"}, "values": {"sites": {"Cs1": {"Vzz_1e21_V_per_m2": -4.01, "asymmetry": 0.04, "isotope": "133Cs", "quadrupole_coupling_size_MHz": 0.333, "highest_NQR_line_MHz": 0.071}, "Cs2": {"Vzz_1e21_V_per_m2": 2.29, "asymmetry": 0.74, "isotope": "133Cs", "quadrupole_coupling_size_MHz": 0.19, "highest_NQR_line_MHz": 0.038}, "K": {"Vzz_1e21_V_per_m2": -0.53, "asymmetry": 0.09, "isotope": "39K", "quadrupole_coupling_size_MHz": 0.771, "highest_NQR_line_MHz": 0.386}, "Pu": {"Vzz_1e21_V_per_m2": null}, "Br1": {"Vzz_1e21_V_per_m2": 9.66, "asymmetry": 0.7, "Vzz_axis": "towards a neighbouring Pu", "isotope": "79Br", "quadrupole_coupling_size_MHz": 72.1, "highest_NQR_line_MHz": 38.9}, "Br2": {"Vzz_1e21_V_per_m2": 10.4, "asymmetry": 0.29, "Vzz_axis": "towards a neighbouring Pu", "isotope": "79Br", "quadrupole_coupling_size_MHz": 77.9, "highest_NQR_line_MHz": 39.5}, "Br3": {"Vzz_1e21_V_per_m2": 8.5, "asymmetry": 0.28, "Vzz_axis": "towards a neighbouring Pu", "isotope": "79Br", "quadrupole_coupling_size_MHz": 63.5, "highest_NQR_line_MHz": 32.1}, "Br4": {"Vzz_1e21_V_per_m2": 4.41, "asymmetry": 0.86, "Vzz_axis": "towards a neighbouring Pu", "isotope": "79Br", "quadrupole_coupling_size_MHz": 33.0, "highest_NQR_line_MHz": 18.4}, "Br5": {"Vzz_1e21_V_per_m2": 4.85, "asymmetry": 0.1, "Vzz_axis": "towards a neighbouring Pu", "isotope": "79Br", "quadrupole_coupling_size_MHz": 36.2, "highest_NQR_line_MHz": 18.1}, "Br6": {"Vzz_1e21_V_per_m2": 4.7, "asymmetry": 0.26, "Vzz_axis": "at 13° to its shortest bond (to Pu)", "isotope": "79Br", "quadrupole_coupling_size_MHz": 35.1, "highest_NQR_line_MHz": 17.7}}}, "ground_state": {"method": "r²SCAN+U", "program": "dft", "energy_above_hull_meV_per_atom": 6, "magnetic_order": "antiferromagnetic", "kind_of_order_is_decided_in_this_method": false}, "notes_on_the_results": {"notes": ["In 10²¹ V/m², Vzz comes out as +10.4 (asymmetry 0.54) at Pu. That isn't given as a value, since the f shell may be partly filled, and this calculation can't be relied on for which of its orbitals are filled.", "By Löwdin's projections, Br1's p orbital along the axis of Vzz holds 1.73 electrons, and the two across it 1.83 each on average; Br2's p orbital along the axis of Vzz holds 1.72 electrons, and the two across it 1.84 each on average; Br3's p orbital along the axis of Vzz holds 1.74 electrons, and the two across it 1.83 each on average. These counts move charge from anions to cations, so they compare only between sites with like neighbours, and to about 0.03 electron. In our tests an imbalance of under 0.2 electron followed the gradient poorly.", "At Cs1, Cs2 and K, a coarser mesh of k-points may change the gradient by up to a quarter, or by 0.04 × 10²¹ V/m² where it is small.", "Where the asymmetry is near 1, Vzz's sign and axis say little.", "The remaining notes are on the crystal's structure and ground state.", "The crystal's relaxation began in space group P-3m1 with 15 atoms in the primitive cell, and didn't keep that symmetry.", "The lowest calculated mixture of competing phases rests on the fitted energy of Pu, with which that metal's compounds can be off by 1 eV for each of its atoms. Alloys and other metal-rich compounds of Pu are left out in r²SCAN+U, and one of them might lower the mixture.", "The magnetic order is undecided, since the lowest states are too close to rank with confidence.", "The electrons with a U may settle in several states, and this is the lowest that a search found in this cell. An order of f orbitals can distort a crystal far more here than it really does.", "The ground state's Fermi level lies about 0.1 eV above a gap of about 0.9 eV, with 2 electrons between them for every 30 atoms, and about 0.1 eV below a gap of about 0.7 eV, with 2 holes between them for every 30 atoms.", "The crystal comes out as a metal with its U, which suits insulators: a U favours moments, and an order of charges or orbitals that would open a gap can be missed."]}, "run_times": {"this_property": ["r²SCAN+U single point with electric field gradients, 2 runs (30 atoms, spin-polarised): 99 s (45 k-points) and 7.4 min (100 k-points) on 16 vCPUs (Intel Xeon).", "r²SCAN+U single point (30 atoms, 72 k-points, spin-polarised): 5.2 min on 16 vCPUs (Intel Xeon).", "Together these used 3.8 vCPU-hours."]}}